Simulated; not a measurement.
{"formula": "C16H14Cl2Cu2N2O2", "space_group": "P2_1/c", "property": "band gap", "method": {"name": "HSE06, without phonons or spin–orbit coupling, but for the values that name the coupling", "program": "dft", "known_error": "In our tests on 80 compounds of Cu or Ag, HSE06 missed the measured gap by 0.35 eV on average, and was usually too narrow."}, "notes": ["HSE06's band edges were sought on its k-mesh, at points where the ground state's bands lie at or near their edges, and where its own levels pointed to a narrower gap. So a place that symmetry doesn't fix is usually taken from those bands, and is only rough.", "Coordinates of k are in the reciprocal axes of the conventional cell.", "The remaining notes are on the crystal's structure and ground state.", "r²SCAN binds monovalent Cu in halides too weakly against divalent Cu and the metal, by 0.3 to 0.5 eV for each Cu atom in our tests against measurement. So it makes the real CuCl, CuBr and CuI unstable, and halides with less Cu too stable."], "structure": {"cell": {"a": 10.234, "b": 6.032, "c": 13.545, "beta": 109.15}, "sites": [["N", "4e", 0.232, 0.052, 0.2221], ["H", "4e", 0.0046, 0.09, 0.5679], ["H", "4e", 0.057, 0.2582, 0.8481], ["H", "4e", 0.1529, 0.5897, 0.446], ["H", "4e", 0.1938, 0.7664, 0.7601], ["H", "4e", 0.2534, 0.128, 0.6754], ["H", "4e", 0.3652, 0.1611, 0.92], ["H", "4e", 0.389, 0.6975, 0.5723], ["Cu", "4e", 0.4274, 0.048, 0.3101], ["C", "4e", 0.0079, 0.6141, 0.6567], ["C", "4e", 0.0427, 0.2426, 0.6089], ["C", "4e", 0.045, 0.5785, 0.3979], ["C", "4e", 0.1468, 0.6203, 0.7162], ["C", "4e", 0.1806, 0.2379, 0.169], ["C", "4e", 0.3545, 0.0182, 0.4925], ["C", "4e", 0.4206, 0.1841, 0.4444], ["C", "4e", 0.4419, 0.6639, 0.0508], ["O", "4e", 0.2308, 0.0296, 0.4829], ["Cl", "4e", 0.4665, 0.6514, 0.3089]], "relaxed_in": "r²SCAN+rVV10", "starting_structure": "a measured one from the Crystallography Open Database"}, "values": {"band_gap_eV": 2.8, "gap_type": "direct", "valence_top_at": "near k = (0.5, 0.25, 0)", "conduction_bottom_at": "near k = (0.5, 0.25, 0)", "least_direct_gap_eV": 2.8, "band_gap_with_spin_orbit_eV": 2.79}, "ground_state": {"method": "r²SCAN+rVV10", "program": "dft", "energy_above_hull_meV_per_atom": 248, "band_gap_eV": 1.61, "magnetic_order": "none"}, "notes_on_the_results": {"notes": ["The valence bands are as high at a point near k = (0.33, 0.25, −0.17), to within 0.01 eV.", "The gap with spin–orbit coupling is HSE06's, less the 0.01 eV that the coupling takes from the gap in r²SCAN on this structure.", "The remaining notes are on the crystal's structure and ground state.", "Its volume ends 5% smaller than in the measured structure from which it began. The calculation leaves out thermal and zero-point expansion."]}, "run_times": {"this_property": ["HSE06 single point with band energies (76 atoms, 12 k-points, bands at 8 k-points): 57 s on 32 vCPUs (AMD EPYC).", "r²SCAN single point, 2 runs (76 atoms): 7 s (12 k-points) and 21 s (48 k-points) on 16 vCPUs (AMD EPYC).", "r²SCAN single point with band energies, 2 runs (76 atoms, 12 k-points): 19 s (bands at 28 k-points) and 28 s (bands at 48 k-points) on 16 vCPUs (AMD EPYC).", "r²SCAN+SOC single point with band energies (76 atoms, 12 k-points, with a search for the band edges over many further k-points): 40 s on 16 vCPUs (AMD EPYC).", "Together these used 61 vCPU-minutes.", "Of these, the runs added for a study of the band edges with spin–orbit coupling (methods run: r²SCAN, r²SCAN+SOC) used 31 vCPU-minutes.", "A calculation may also rest on runs that weren't added for it."]}}